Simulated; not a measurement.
{"formula": "NiRuAs6", "space_group": "C2/m", "property": "Bader charges", "method": {"name": "r²SCAN, with Bader's analysis of the density", "program": "our DFT code", "known_error": "In our tests on over 100 crystals, our DFT code's and VASP's mean charges of an element differed by 0.01 e in the median, and by about 0.3 e at most, in perchlorates, where our DFT code's match a calculation with all the electrons."}, "notes": ["Sites are numbered by element in the order of the structure's list, and are given only where an element's atoms differ by 0.05 e or more.", "A Bader charge is not an oxidation state: in a salt it's usually smaller, and in an alloy it also counts how the atoms share the space.", "Our own script averages the atoms' charges, and gives any maximum of the density on a bond between two like atoms of a non-metal or metalloid to those atoms.", "Electrons between the atoms, as in an electride, count as an atom's unless the density has a maximum there."], "caution": "The crystal's structure or ground state is in some doubt; see the notes after the results.", "values": {"mean_charges_e": {"Ni": 0.12, "Ru": 0.0, "As": -0.02}, "charges_of_unlike_sites_e": {"As1": 0.01, "As2": -0.05, "As3": -0.02, "As4": -0.02}, "mean_basin_volumes_Å3": {"Ni": 12.2, "Ru": 16.6, "As": 19.8}}, "structure": {"cell": {"a": 11.794, "b": 8.422, "c": 8.391, "beta": 134.64}, "sites": [["Ni", "4e", 0.25, 0.25, 0], ["Ru", "4f", 0.25, 0.25, 0.5], ["As", "4i", 0.1461, 0, 0.3014], ["As", "4i", 0.1494, 0, 0.9966], ["As", "8j", 0.003, 0.3464, 0.651], ["As", "8j", 0.1541, 0.3521, 0.1523]], "relaxed_in": "r²SCAN", "starting_structure": "a calculated one from the Alexandria database"}, "ground_state": {"method": "r²SCAN", "program": "our DFT code", "energy_above_hull_meV_per_atom": 0, "magnetic_order": "none"}, "notes_on_the_results": {"notes": ["The remaining notes are on the crystal's structure and ground state.", "The ground state's bands, in r²SCAN, touch or overlap only slightly, and that functional can close a real gap."]}, "run_times": {"this_property": ["Our DFT code, r²SCAN single point with Bader charges (16 atoms, 288 k-points): 46 s on 16 vCPUs (Intel Xeon)."]}}